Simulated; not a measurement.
{"formula": "K2Cu2PuTe4", "space_group": "C2/m", "property": "relaxed structure and formation energy", "method": {"name": "r²SCAN+rVV10", "program": "dft", "known_error": "On compounds of Pa to Cm in our tests, with or without rVV10, it missed over 50 measured formation enthalpies by 0.07 to 0.08 eV per atom and 147 volumes by 2.2% on average."}, "notes": ["A learned potential took the relaxation's first steps, and DFT finished it. No distortion of lower symmetry was looked for, except any that an order of spins or orbitals brings, so the crystal may be unstable against one.", "The values with spin–orbit coupling rest on a further run, with no atom moved and the spins started along c. All the others leave it out. With Pa to Cm we haven't tested the coupling's effect on the formation energy against measurement, and it can differ much between functionals and between programs.", "The hull is built from a list of measured and predicted phases of these elements, in the same method. Most of those were relaxed by a learned potential and then loosely by DFT, which in a few left the potential's cell as it was.", "In our tests the cohesive energies of 22 transition metals missed by 0.4 eV per atom on average, and a compound carries its elements' errors in proportion.", "In our tests the cohesive energies of Th to Cm missed by up to 1 eV per atom.", "The density takes Pu's mass number as 244.", "The states at the Fermi level are averaged over about 0.1 eV.", "A label such as Te1 counts that element's sites, in the structure's order.", "The formation energy is relative to bcc K, fcc Cu, distorted δ-Pu (not its usual form, antiferromagnetic in r²SCAN+rVV10, unlike the real metal) and trigonal Te.", "Our list of phases has no other structure of this formula, so none was compared.", "A partly filled 5f shell has several states in r²SCAN, and a calculation can end in one that is up to 0.1 eV per atom above the lowest, with another gap and another ranking of the magnetic orders. In our tests, r²SCAN's volumes for metals with moments on plutonium ran from 6% too small to 10% too large.", "The moments on plutonium are the spins alone, without the orbital moment, which opposes the spin and is usually as large or larger. The real moments on plutonium, and their order, may be quite different, and in many such metals they vanish. With five 5f electrons plutonium's real moment is about 1 μB at most, and with six it is zero, so a larger spin here doesn't mean a larger real moment.", "Plutonium has no stable isotope, so this crystal is radioactive.", "DFT can miss strong correlation in the 5f bands of plutonium, so the real states at the Fermi level may be quite different.", "r²SCAN+rVV10 can give a metal moments that are too large, or that the real one lacks, and can choose the wrong order."], "values": {"formation_energy_eV_per_atom": -0.917, "energy_above_hull_meV_per_atom": 3, "cohesive_energy_eV_per_atom": 3.56, "band_gap_eV": 0.0, "states_at_fermi_level_per_eV_per_atom": 0.49, "unenhanced_sommerfeld_coefficient_mJ_per_K2_per_mol_of_atoms": 1.15, "density_g_per_cm3": 5.98, "volume_Å3_per_atom": 29.59, "magnetic_order": "antiferromagnetic", "kind_of_order_is_decided_in_this_method": true, "net_moment_μB_per_formula_unit": 0.0, "formation_energy_with_spin_orbit_eV_per_atom": -0.917, "band_gap_with_spin_orbit_eV": 0.0, "states_at_fermi_level_with_spin_orbit_per_eV_per_atom": 0.54, "dimensions_of_bonding": 3, "is_polar": false, "nearest_neighbours_Å": {"Cu–Te": 2.64, "Pu–Te": 3.06, "K–Te": 3.49}, "neighbours": {"K": "7 Te (2 at 3.49, 2 at 3.51 and 3 at 3.62 Å)", "Cu": "4 Te (3 at 2.64 and 1 at 2.66 Å) and 2 Cu at 2.88 Å [CuTe₄ tetrahedron, angles 102 to 114°]", "Pu": "6 Te (4 at 3.06 and 2 at 3.08 Å) [PuTe₆ octahedron]", "Te1": "3 Cu at 2.64 Å, 1 Pu at 3.08 Å and 3 K (2 at 3.49 and 1 at 3.62 Å)", "Te2": "1 Cu at 2.66 Å, 2 Pu at 3.06 Å and 4 K (2 at 3.51 and 2 at 3.62 Å)"}, "shortest_distances_of_other_pairs_Å": {"Cu–Pu": 3.65, "K–Cu": 3.94, "K–K": 3.95}, "lowest_mixture_of_other_formulas": [{"formula": "KCu2Te2", "space_group": "I4/mmm", "share_of_atoms": 0.556, "formation_energy_eV_per_atom": -0.491, "structure_is_by_analogy": true}, {"formula": "KPuTe2", "space_group": "R-3m", "share_of_atoms": 0.444, "formation_energy_eV_per_atom": -1.457, "structure_is_from": "Alexandria"}], "energy_above_that_mixture_meV_per_atom": 3}, "structure": {"cell": {"a": 15.773, "b": 4.252, "c": 8.431, "beta": 109.6}, "sites": [["K", "4i", 0.1318, 0, 0.5518], ["Cu", "4i", 0.3127, 0, 0.0063], ["Pu", "2a", 0, 0, 0], ["Te", "4i", 0.2048, 0, 0.1877], ["Te", "4i", 0.4748, 0, 0.2418]], "relaxed_in": "r²SCAN+rVV10", "before_relaxation": {"source": "a calculated one from the Alexandria database", "space_group": "C2/m", "cell": {"a": 15.99, "b": 4.331, "c": 8.487, "beta": 109.36}, "sites": [["K", "4i", 0.1332, 0, 0.5591], ["Cu", "4i", 0.3161, 0, 0.0098], ["Pu", "2a", 0, 0, 0], ["Te", "4i", 0.2026, 0, 0.1822], ["Te", "4i", 0.4771, 0, 0.2389]]}}, "notes_on_the_results": {"notes": ["Through its 4 Te, Cu shares edges with 2 Cu and 2 Pu, and corners with 2 Cu (Cu–Te–Cu 107°) and 1 Pu. Through its 6 Te, Pu shares edges with 4 Cu and 2 Pu, and corners with 2 Cu. That count leaves out K."]}, "run_times": {"relaxation_and_ground_state": ["The learned potential PET-OMat, first guess at the structure, which DFT may not use (9 atoms): 14 s on 4 vCPUs (Intel Xeon).", "r²SCAN+rVV10 single point (9 atoms, 36 k-points, spin-polarised): 4.2 min on 4 vCPUs (AMD EPYC).", "r²SCAN+rVV10 single point, 12 runs (spin-polarised): from 31 s (9 atoms, 200 k-points, light settings) to 3.2 min (36 atoms, 60 k-points, light settings) on 16 vCPUs (AMD EPYC), summing to 18 min.", "r²SCAN+rVV10 single point, 2 runs (18 atoms, 180 k-points, spin-polarised): 11 to 18 min each on 32 vCPUs.", "r²SCAN+rVV10 relaxation, 3 runs (spin-polarised): from 4.7 min (9 atoms, 160 k-points, 8 steps) to 9.1 min (18 atoms, 180 k-points, 4 steps) on 16 vCPUs (AMD EPYC), summing to 19 min.", "r²SCAN+rVV10 relaxation, 2 runs (18 atoms, spin-polarised): 12 min (180 k-points, 3 steps) and 25 min (84 k-points, 7 steps) on 32 vCPUs.", "r²SCAN+rVV10 single point with band energies (18 atoms, 180 k-points, bands at 141 k-points, spin-polarised): 4.4 min on 16 vCPUs (AMD EPYC).", "r²SCAN+rVV10 single point with density of states (18 atoms, 40 k-points, 320-point k-mesh for the density of states, spin-polarised): 8.6 min on 16 vCPUs (AMD EPYC).", "r²SCAN+rVV10+SOC single point with density of states (18 atoms, 40 k-points, 320-point k-mesh for the density of states): 20 min on 16 vCPUs (AMD EPYC).", "Together these used 53 vCPU-hours."]}}